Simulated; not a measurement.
{"formula": "Cu2OF2", "space_group": "Fddd", "property": "refractive index and optical absorption", "method": {"name": "r²SCAN by independent particles, moved to HSE06's gap, without excitons, local fields, phonons or spin–orbit coupling", "program": "dft", "known_error": "We have no test on magnets, and in our tests on 54 other crystals with direct gaps over 1.2 eV, it missed the refractive index measured below the gap by 3% on average."}, "notes": ["The onsets share the error of HSE06's gap. In our tests on nine magnetic oxides of copper, HSE06's gap was always wider than the measured one, by 1.4 eV on average.", "The remaining notes are on the crystal's structure and ground state.", "r²SCAN can choose the wrong magnetic order, or give one to a crystal that really has none."], "caution": "Some of these results are doubtful; see the notes after them.", "values": {"refractive_index_at_long_wavelengths": 1.69, "electronic_permittivity": 2.87, "refractive_index_at_589_nm": 1.74, "refractive_index_at_589_nm_by_polarisation": {"along a": 1.61, "along b": 1.8, "along c": 1.8}, "birefringence_at_long_wavelengths": 0.164, "birefringence_at_589_nm": 0.186, "abbe_number": 20, "onset_of_direct_absorption_at_1_per_μm_eV": 4.24, "onset_above_band_gap_eV": 0.12, "onset_of_direct_absorption_at_10_per_μm_eV": 4.38, "direct_absorption_at_589_nm_per_μm": 0, "efficiency_of_an_ideal_solar_cell_0.5_μm_thick_by_direct_absorption_percent": 0.0}, "structure": {"origin_choice": 2, "cell": {"a": 6.061, "b": 9.512, "c": 10.118}, "sites": [["Cu", "16c", 0, 0, 0], ["O", "8a", 0.125, 0.125, 0.125], ["F", "16g", 0.125, 0.125, 0.3802]], "relaxed_in": "r²SCAN", "starting_structure": "a calculated one from the Materials Project"}, "ground_state": {"method": "r²SCAN", "program": "dft", "energy_above_hull_meV_per_atom": 70, "magnetic_order": "antiferromagnetic"}, "notes_on_the_results": {"notes": ["Every transition is moved up by 2.68 eV, which makes the least direct gap 4.15 eV, as in HSE06. The band gap in HSE06 is 4.12 eV, and without phonons nothing is absorbed between the two.", "The transition across r²SCAN's least direct gap is forbidden or nearly so: its Kane energy 2|p|²/m is under 0.01 eV. No transition at that point up to 3.0 eV higher has a mean Kane energy of 1 eV.", "The polarisations' onsets lie close together: their spread, from where one reaches 1 per μm to where all do, is 0.05 eV.", "Up to 11 eV, the mean ε₂, smoothed by 0.1 eV, has peaks of 3.7 at 4.8 eV, 2.8 at 5.4 eV, 1.8 at 7.8 eV and 2.2 at 8.8 eV.", "The shift exceeds the gap that it corrects, so the strength of the absorption near the edge is uncertain. Where that absorption is strong, the index is uncertain too, even at long wavelengths. In a magnet one shift for all transitions is crude, and those within an ion's own shell, which colour many such crystals, are missing.", "The remaining notes are on the crystal's structure and ground state.", "The crystal's relaxation began in space group I4_1/amd with 10 atoms in the primitive cell, and didn't keep that symmetry.", "The crystal lies 70 meV per atom above another structure of this formula, one from our own calculations in space group C2/c.", "Against the structure on which the magnetic orders were first compared, the lowest one's relaxation strains the crystal by up to 27.4%.", "Without a U, the gap in r²SCAN of a compound with moments on an open d shell can be several times too narrow."]}, "run_times": {"this_property": ["HSE06 single point with band energies (20 atoms, 36 k-points, bands at 5 k-points, spin-polarised): 81 s on 16 vCPUs (AMD EPYC).", "r²SCAN single point with independent-particle optics (20 atoms, 128 k-points, 64-point k-mesh for the optics, 178 bands, k·p interpolation between the k-points, spin-polarised): 67 s on 16 vCPUs (AMD EPYC).", "r²SCAN single point with independent-particle optics (20 atoms, 128 k-points, 1 k-point for the optics, 27 empty bands, spin-polarised): 72 s on 16 vCPUs (AMD EPYC).", "Together these used 59 vCPU-minutes."]}}